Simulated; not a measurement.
{"guest": "F", "face": "tetragonal MoSi₂(112)", "about": "F on the face and between the atoms under it. That bears on whether it gathers at the face of a growing film of MoSi2, or is buried in it. The face was cut from the crystal with a = 3.22, c = 7.87 Å, with Si outermost. Its outer atoms shift off their symmetric places, in patterns that lie within 0.02 eV a cell of one another.", "coverage": "4 F atoms in the cell, or 4.8 on each nm². One goes under the face while the others stay on their sites.", "method": "Plane-wave PAW DFT in VASP 6.6.1, with its usual datasets at 450 eV. rev-vdW-DF2 made the structures, from the proposals of the learned potential PET-MAD. RPBE, BEEF-vdW and r²SCAN+rVV10 are single points on those, with all lengths scaled to each one's own lattice. The face is an ideal one, in a small cell with no other defect, and energies are electronic unless they say otherwise. The slab is Mo20Si48, 10.3 Å thick with its lowest 20 atoms held, in a cell of 0.83 nm² by 24 Å. Its k-mesh is 3×2 shifted for structures and 4×4 shifted for energies, which are extrapolated from a Gaussian smearing of 0.2 eV, and have a dipole correction. The slab's runs have no spin, and each state was tested for a magnet from one start in rev-vdW-DF2. As the clean slab relaxed, an atom moved by 0.34 Å from the ideal cut. Against rev-vdW-DF2's, lengths are +0.5% in RPBE, +0.0% in BEEF-vdW, -0.5% in r²SCAN+rVV10. A depth is measured from the surface that a ball of radius 4 Å traces as it rolls over the film's nuclei. An atom is on the face where that is negative, shallow down to 2.15 Å, and deep from there to 4.3 Å.", "search": "PET-MAD relaxed 64 layers on the lone atom's sites, and DFT 1 of them. The layer is the lowest whose atoms all stay apart and on the face. The atom that goes under is PET-MAD's most weakly bound, among those whose removal moves no other by over 0.9 Å, if there are any. PET-MAD relaxed 480 starts of that atom, on the face and under it, and found 92 minima that leave the other atoms on their sites. DFT relaxed the lowest few of each zone, and also started in up to three shallow holes where PET-MAD has no minimum. A zone's state is the lowest that ended there. Any structure in which whole planes of the film had slid was set aside, even if lower, since these values are for the unfaulted film. PET-MAD then tried 96 bands between near minima, and 48 pushes of the atom. A top is the highest saddle that DFT converged on the lowest route that was found between two states, and was followed down on both sides. A route may begin at any site on the face whose depth is less than −0.8 Å, since moves along the face are taken to be easier. A lower state or route may exist, and a hop this near the face needn't have the bulk's barrier. Last, as a test, each buried state with a film atom over 0.6 Å off its clean site was shaken at random, by about 0.08 Å an atom, and relaxed again. One such shake can miss an unstable state.", "known_errors": ["Our check against measurements, mostly quoted ones, had only lone atoms in pure metals, with no halogen and only two on a lattice site. It added the interstitials' zero-point energies. For the deepest H's energy against the enthalpy of solution in the bulk, in 14 cases (H), rev-vdW-DF2 was off by a mean 0.11 eV (24% of their mean size), and by 21% in the changes between them, which met our mark. The first figure is 42% in RPBE, 52% in BEEF-vdW and 23% in r²SCAN+rVV10. For the face's state against the deepest, beside the enthalpy of segregation, in 15 cases (C, S, Si and H), rev-vdW-DF2 was off by a mean 0.29 eV (23% of their mean size), and by 56% in the changes between them, which missed our mark. The first figure is 25% in RPBE, 25% in BEEF-vdW and 30% in r²SCAN+rVV10. Those on a lattice site were off by 0.70 eV (50%) and 0.75 eV (79%), against measurements that we had marked beforehand as weak.", "For the barriers against measured ones, most of which are of diffusion in the bulk and were set beside the inner hop's, in 15 cases (C, H, N and O), rev-vdW-DF2 was off by a mean 0.24 eV (18% of their mean size), and by 34% in the changes between them, which missed our mark. The first figure is 17% in RPBE, 19% in BEEF-vdW and 19% in r²SCAN+rVV10.", "In random samples, the differences between a case's states and tops moved by a mean 0.01 eV (1% of their mean size) and at most 0.10 eV, in 174 cases, with two more k-points each way in rev-vdW-DF2. Lone atoms' formation energies then moved by a mean 0.01 eV (1% of their mean size) and at most 0.14 eV, in 171 cases. The Bader charges' grid wasn't tested.", "Our DFT code, a second code with its own datasets, differed on the energies between states and tops by a mean 0.02 eV (1% of their mean size) and at most 0.14 eV, in 122 cases, and in r²SCAN+rVV10 by a mean 0.02 eV (1% of their mean size) and at most 0.15 eV, in 122 cases. It didn't repeat the formation energies.", "On lattice sites, a larger slab moved those differences in rev-vdW-DF2 by a mean 0.11 eV (13% of their mean size) and at most 0.53 eV, in 18 cases, and the formation energies by a mean 0.09 eV (5% of their mean size) and at most 0.59 eV, in 20 cases.", "Between the atoms, a larger slab moved those differences in rev-vdW-DF2 by a mean 0.08 eV (4% of their mean size) and at most 0.37 eV, in 9 cases, and the formation energies by a mean 0.05 eV (4% of their mean size) and at most 0.20 eV, in 9 cases.", "With three times the starts, on the same potential, 1 of 119 states and 1 of 15 tops were new or over 0.05 eV lower."], "states": {"on the face": {"mean_formation_energy_eV": {"from": "HF less ½ H2, in the gas", "rev-vdW-DF2": -1.6, "RPBE": -1.43, "BEEF-vdW": -1.59, "r²SCAN+rVV10": -1.72, "range": "0.29 eV, 18% of their mean size", "signs": "agree"}, "in_rev-vdW-DF2": {"depth_Å": -1.63, "height_over_the_clean_face's_outermost_atoms_Å": 1.75, "nearest_neighbours_Å": {"Si": [1.63]}, "nearest_other_guest_Å": 4.54, "bader_charge_e": -0.83, "largest_move_of_a_film_atom_Å": 0.25, "strain_energy_of_the_film_without_its_guests_on_the_structures_mesh_eV": 0.28, "wavenumbers_cm-1": "50i 126 621", "it_and_its_neighbours_Å": "F 0.00 0.00 1.75; Si 0.00 -0.04 0.13; F -4.55 0.00 1.75; F -0.01 4.54 1.75; F -0.01 -4.54 1.75"}}, "shallow": {"energy_over_that_on_the_face_eV": {"rev-vdW-DF2": 3.56, "RPBE": 3.97, "BEEF-vdW": 3.81, "r²SCAN+rVV10": 3.69, "range": "0.41 eV, 11% of their mean size", "signs": "agree"}, "in_rev-vdW-DF2": {"depth_Å": 1.59, "height_over_the_clean_face's_outermost_atoms_Å": -1.99, "nearest_neighbours_Å": {"Si": [1.77], "Mo": [2.2]}, "nearest_other_guest_Å": 4.51, "bader_charge_e": -0.91, "largest_move_of_a_film_atom_Å": 1.32, "strain_energy_of_the_film_without_its_guests_on_the_structures_mesh_eV": 1.99, "wavenumbers_cm-1": "224 295 443", "it_and_its_neighbours_Å": "F 0.00 0.00 -1.99; Si -0.03 -0.38 -0.26; Mo -0.02 1.91 -3.09; F -2.26 -3.89 1.79; F 2.38 0.72 1.77; F -2.44 0.72 1.78"}}, "deep": {"energy_over_that_on_the_face_eV": {"rev-vdW-DF2": 5.47, "RPBE": 5.88, "BEEF-vdW": 5.78, "r²SCAN+rVV10": 5.79, "range": "0.41 eV, 7% of their mean size", "signs": "agree"}, "in_rev-vdW-DF2": {"depth_Å": 4.08, "height_over_the_clean_face's_outermost_atoms_Å": -5.0, "nearest_neighbours_Å": {"Si": [1.81], "Mo": [2.14, 2.15]}, "nearest_other_guest_Å": 7.15, "bader_charge_e": -0.92, "largest_move_of_a_film_atom_Å": 0.98, "strain_energy_of_the_film_without_its_guests_on_the_structures_mesh_eV": 2.42, "wavenumbers_cm-1": "328 384 405", "it_and_its_neighbours_Å": "F 0.00 0.00 -5.00; Si 0.94 0.11 -3.46; Mo 0.61 0.11 -7.05; Mo -1.75 1.24 -4.99; F -1.80 1.15 1.81; F -1.74 -3.45 1.83; F 2.88 -3.43 1.83"}}}, "barriers": {"rates": "By transition-state theory for one atom, at kT/h over the highest in free energy of the top and the two states, with no tunnelling or count of equivalent paths. Only that atom vibrates, harmonically and as in rev-vdW-DF2, with modes under 50 cm⁻¹ raised to that. At a top it has the two modes across its own motion.", "°C": [200, 300, 400], "from the face to the shallow state": {"route": "PET-MAD's route has 3 saddles, of which DFT tried the highest 3. DFT tried the tops of 2 routes.", "inward": {"barrier_eV": {"rev-vdW-DF2": 4.75, "RPBE": 4.91, "BEEF-vdW": 4.84, "r²SCAN+rVV10": 5.07, "range": "0.32 eV, 7% of their mean size"}, "rev-vdW-DF2_zero_point_change_to_the_top_eV": -0.02, "rev-vdW-DF2_prefactor_at_300_°C_per_s": "3.7e+12", "log10_rate_constant_per_s": {"rev-vdW-DF2": [-37.9, -29.1, -22.9], "RPBE": [-39.5, -30.4, -24.0], "BEEF-vdW": [-38.8, -29.8, -23.5], "r²SCAN+rVV10": [-41.2, -31.8, -25.2], "range": [3.3, 2.7, 2.3]}}, "outward": {"barrier_eV": {"rev-vdW-DF2": 1.19, "RPBE": 0.94, "BEEF-vdW": 1.03, "r²SCAN+rVV10": 1.38, "range": "0.44 eV, 39% of their mean size"}, "rev-vdW-DF2_zero_point_change_to_the_top_eV": -0.03, "rev-vdW-DF2_prefactor_at_300_°C_per_s": "2.2e+13", "log10_rate_constant_per_s": {"rev-vdW-DF2": [0.9, 3.1, 4.7], "RPBE": [3.7, 5.4, 6.6], "BEEF-vdW": [2.6, 4.5, 5.9], "r²SCAN+rVV10": [-1.1, 1.5, 3.3], "range": [4.8, 3.9, 3.3]}}, "top_in_rev-vdW-DF2": {"depth_Å": -0.96, "height_over_the_clean_face's_outermost_atoms_Å": 1.1, "nearest_other_guest_Å": 2.52, "bader_charge_e": -0.89, "largest_move_of_a_film_atom_Å": 2.8, "strain_energy_of_the_film_without_its_guests_on_the_structures_mesh_eV": 3.46, "wavenumbers_cm-1": "53 418"}, "minima_on_its_two_sides_in_rev-vdW-DF2": {"outer": {"is": "with one of the film's atoms moved by over 1.5 Å", "depth_Å": -1.65, "eV_against_the_top_on_the_structures_mesh": -3.15}, "inner": {"is": "with one of the film's atoms moved by over 1.5 Å", "depth_Å": -0.43, "eV_against_the_top_on_the_structures_mesh": -0.11}}}, "from the shallow state to the deep state": {"route": "PET-MAD's route has 10 saddles, of which DFT tried the highest 4. DFT tried the tops of 3 routes.", "inward": {"no_single_barrier_or_rate": "On PET-MAD the route passes a minimum 3.1 eV under this state, at a depth of -1.6 Å, from which it has to climb 5.9 eV. If it is that deep, it would hold the atom, and the top's height wouldn't give the time that this way takes.", "top_over_this_state_eV": {"rev-vdW-DF2": 3.02, "RPBE": 3.03, "BEEF-vdW": 3.13, "r²SCAN+rVV10": 3.33, "range": "0.31 eV, 10% of their mean size"}}, "outward": {"top_over_this_state_eV": {"rev-vdW-DF2": 1.11, "RPBE": 1.12, "BEEF-vdW": 1.15, "r²SCAN+rVV10": 1.23, "range": "0.12 eV, 10% of their mean size"}}, "top_in_rev-vdW-DF2": {"height_over_the_clean_face's_outermost_atoms_Å": -2.31, "nearest_neighbours_Å": {"Si": [2.0, 2.16], "Mo": [2.05, 2.05]}, "nearest_other_guest_Å": 4.51, "bader_charge_e": -0.9, "largest_move_of_a_film_atom_Å": 0.57, "strain_energy_of_the_film_without_its_guests_on_the_structures_mesh_eV": 3.37, "wavenumbers_cm-1": "333 585", "it_and_its_neighbours_Å": "F 0.00 0.00 -2.31; Si -0.82 0.73 -3.99; Mo -0.78 0.95 -0.67; Mo 1.84 -0.44 -3.11; Si -1.04 -1.87 -2.61; F -0.61 3.56 2.02; F -0.64 -1.66 1.84; F 3.93 -1.57 1.82"}, "minima_on_its_two_sides_in_rev-vdW-DF2": {"outer": {"is": "shallow", "depth_Å": 1.8, "eV_against_the_top_on_the_structures_mesh": -1.51}, "inner": {"is": "shallow", "depth_Å": 2.06, "eV_against_the_top_on_the_structures_mesh": -1.07}}}}, "doubts": ["Some of these results are doubtful; see the notes after them."], "notes_on_the_results": {"doubts": ["The shallow state has one of the film's atoms 1.3 Å off its site, so its energy includes that rearrangement.", "The deep state isn't the lowest that was found. A structure with one of the film's atoms moved by over 1.5 Å lies 0.39 eV lower, in rev-vdW-DF2 on the structures' mesh, and such structures weren't sought for themselves."]}, "run_times": ["rev-vdW-DF2 single points on a crystal at several volumes in VASP (3 atoms): 444 s on 16 vCPUs (AMD EPYC).", "RPBE single points on a crystal at several volumes in VASP (3 atoms): 72 s on 16 vCPUs (AMD EPYC).", "BEEF-vdW single points on a crystal at several volumes in VASP (3 atoms): 454 s on 16 vCPUs (AMD EPYC).", "r²SCAN+rVV10 single points on a crystal at several volumes in VASP (3 atoms): 568 s on 16 vCPUs (AMD EPYC).", "a search with the learned potential PET-MAD, 9 runs (68 to 72 atoms): 23 to 6,452 s each on 16 vCPUs (AMD EPYC, Intel Xeon).", "rev-vdW-DF2 relaxation of a slab in VASP, with the learned potential PET-MAD choosing the steps, 19 runs (68 to 72 atoms): 342 to 2,557 s each on 16 vCPUs (AMD EPYC, Intel Xeon).", "rev-vdW-DF2 single point on a slab in VASP, with Bader's charges by critic2, 8 runs (68 to 72 atoms): 582 to 888 s each on 16 vCPUs (AMD EPYC, Intel Xeon).", "RPBE, BEEF-vdW and r²SCAN+rVV10 single points on a slab in VASP, 6 runs (68 to 72 atoms): 2,379 to 4,509 s each on 16 vCPUs (AMD EPYC, Intel Xeon).", "rev-vdW-DF2 test for spin in VASP (68 atoms): 1,069 s on 16 vCPUs (AMD EPYC).", "rev-vdW-DF2 test for spin, force constants of a guest, and single point without it in VASP, 5 runs (72 atoms): 1,309 to 2,473 s each on 16 vCPUs (AMD EPYC, Intel Xeon).", "rev-vdW-DF2 search for a saddle in VASP, with the learned potential PET-MAD choosing the steps, 12 runs (72 atoms): 980 to 1,786 s each on 16 vCPUs (AMD EPYC, Intel Xeon).", "rev-vdW-DF2 band between two minima in VASP, with the learned potential PET-MAD choosing the steps, 2 runs (72 atoms): 673 to 7,690 s each on 32 vCPUs (AMD EPYC).", "rev-vdW-DF2 relaxations from a saddle's two sides in VASP, with the learned potential PET-MAD choosing the steps, 2 runs (72 atoms): 1,888 to 2,710 s each on 16 vCPUs (AMD EPYC, Intel Xeon).", "rev-vdW-DF2 relaxation of a molecule, and its single points in four functionals, in VASP, 2 runs (2 atoms): 132 to 278 s each on 16 vCPUs (AMD EPYC, Intel Xeon)."]}